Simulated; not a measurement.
{"formula": "MnSc3S6", "space_group": "R3", "property": "barrier to an atom's migration", "of": {"atom": "S", "mechanism": "interstitial", "path": "the easiest"}, "method": {"name": "r²SCAN in a supercell, on paths from nudged elastic bands in the learned potential PET-OMat", "program": "The DFT code, with UPET 0.3.1 and ASE 3.30 for the paths", "known_error": ""}, "notes": ["The barrier is the least energy, above the lowest form of one isolated interstitial, at which the hops that were found join into an endless path. The energy to make the interstitial, its binding to other defects, and zero-point motion are left out.", "The potential's own figures, the hops' lengths and the size corrections come from structures that the learned potential PET-OMat relaxed and DFT didn't. The potential was trained on PBE.", "Each energy has its own size correction, for the strain between the defect and its periodic copies, which the potential finds in a cell of 320 atoms.", "PET-OMat takes no spins as input, and learned mostly from parallel ones.", "An element's sites are numbered in the order in which the structure lists them.", "The search follows a limited number of forms and hops, and can miss a lower path.", "Fixed settings of the search for hops, unless a run says otherwise: BFGS relaxes the defect's forms to 0.015 eV/Å or for 150 steps, whichever comes first. Each hop is first relaxed halfway along, in up to 5 of the roomiest ways past the atoms in between. Only hops that may bear on a barrier, and a few more, get a band, by one of those ways. Another way gets one only if its middle lies below that band's top, so a lower way can be missed. A band starts with 5 to 9 images between its ends, and has springs of 1 eV/Å² and the improved tangent. FIRE moves it to 0.3 eV/Å or for 25 steps, and then, with its top image climbing and looser limits for the others, to 0.04 eV/Å or for 80 steps. A band that passes a resting place is split there. A top image that hasn't settled is then moved on its own, by BFGS. A hop is given up if its ends relax to other places, if over 0.12 eV/Å is left on its top image, or if an atom jumps over 2.2 Å between images. In a larger cell BFGS relaxes each form and saddle to 0.01 eV/Å or for 110 steps, with a saddle kept from moving along its unstable mode, or along its band if none is found. It counts as lost there if its fastest atom's distance to one of its 4 nearest neighbours changes by over 0.3 Å. Any band still running 120 minutes into the search is stopped, and so is any relaxation at 180 minutes.", "Fixed settings of the denser bands in PET-OMat: up to 12 hops that still have no saddle, and may decide the easiest path or the barrier that was asked for, get such bands from two starts, and keep the lower. Those have 7 to 35 images between their ends, whatever number the run has set, and springs of 5 eV/Å². FIRE moves them whole for up to 250 steps, and only then do their top images climb, by BFGS. They are given up 220 minutes into the search, and in this potential the search's other two limits on time are 180 minutes longer than usual.", "Fixed settings of DFT's correction of a hop: it takes up to 10 quasi-Newton steps, which start from the potential's force constants and move no atom over 0.2 Å. They end once the next is predicted to change the energy by under 0.02 eV, or 0.06 after the last that is allowed, and that change is added. A saddle whose first forces reach 0.15 eV/Å (rms) is also tested by a step off it, if any step is left.", "The remaining notes are on the crystal's structure and ground state.", "Without a U, r²SCAN can turn an insulating sulfide or selenide with moments into a metal, as r²SCAN did GaV₄S₈ in our tests, though most such metals had no gap in HSE06 either.", "r²SCAN can give a metal moments that are too large, or that the real one lacks, and can choose the wrong order."], "caution": "Some of these results are doubtful; see the notes after them.", "values": {"barrier_eV": 0.6, "path_crosses_the_crystal": "in all three directions", "hops_calculated_in_DFT": [{"between": "form C and form D", "atoms_move_by_Å": [0.86, 0.84], "saddle_above_the_lowest_form_eV": 0.48}, {"between": "form A and form D", "atoms_move_by_Å": [1.89, 1.32, 1.12], "saddle_above_the_lowest_form_eV": 0.6}], "neighbours_of_the_atom_that_moves_farthest": {"at_the_limiting_saddle": "1 Mn at 2.30 Å, 2 Sc at 2.76 Å and 2 S at 2.20 to 2.45 Å", "nearest_other_atom_there": "S at 3.09 Å", "nearest_Mn_there_had_they_not_moved": "2.10 Å"}, "size_correction_in_the_barrier_eV": -0.03, "by_the_learned_potential_alone": {"barrier_eV": 0.48, "energies_along_the_limiting_hop_without_size_correction_eV": [0.0, 0.14, 0.35, 0.46, 0.51, 0.43, 0.36], "limiting_hop_bows_by_Å": 0.1}}, "structure": {"cell": {"a": 6.367, "c": 17.399}, "sites": [["Mn", "3a", 0, 0, 0], ["Sc", "3a", 0, 0, 0.191], ["Sc", "3a", 0, 0, 0.4985], ["Sc", "3a", 0, 0, 0.6898], ["S", "9b", 0.0048, 0.6983, 0.0917], ["S", "9b", 0.0114, 0.3587, 0.2613]], "relaxed_in": "r²SCAN", "starting_structure": "a calculated one from the Alexandria database"}, "ground_state": {"method": "r²SCAN", "program": "dft", "energy_above_hull_meV_per_atom": 94, "magnetic_order": "ferromagnetic"}, "notes_on_the_results": {"notes": ["The supercell has 80 atoms and repeats every 12.7 Å, with the crystal's lattice held. The interstitial is neutral, since the crystal comes out as a metal. If the real one has a gap, its interstitial may be charged, and have another barrier.", "As the potential relaxes it, without DFT, the interstitial can rest in several forms. Form A is a pair of S atoms 2.07 Å apart, in place of one on a site of S1. Form B, which is 0.21 eV higher, is a pair of S atoms 2.08 Å apart, in place of one on a site of S2. Form C, which is 0.30 eV higher, is at (0.25, 0.16, 0.84), with 3 Sc at 2.47 to 2.76 Å and 2 S at 2.18 to 2.38 Å. Form D, which is 0.31 eV higher, is a pair of S atoms 2.07 Å apart, in place of one on a site of S2.", "The path also needs 1 other kind of hop, with a lower saddle, which this calculation left to the potential. The path that was followed crosses the crystal along ⟨−1 1 1⟩. With other hops, which only the potential followed here and puts no higher than the limiting one, a path crosses the crystal in all three directions.", "The supercell's net moment is 32.0 μB with the interstitial at rest, and 32.0 at the saddle. Each was started from one pattern of spins, and other states of the spins or orbitals, which weren't searched, could shift the barrier.", "On the potential's interstitial and saddle, r²SCAN found forces of 0.07 eV/Å (rms). Relaxing them in r²SCAN moved atoms by up to 0.09 Å. That took 2 steps for the interstitial and 3 steps for the saddle.", "Of 33 candidate hops, the potential has a finished band for 19. The search dropped 3 of the 33 beforehand, for lying over about 5 eV halfway or for sliding to another resting place. With no correction for the cell's size, it has the limiting hop's top at 0.51 eV. The lowest hops that this calculation left to the potential are one from form A to form C, in which 2 atoms move together, by 1.02 and 0.84 Å, with its top at 0.30 eV; one from form B to form D, in which the interstitial only turns in place, 2 atoms moving by 1.13 and 1.10 Å, at 0.40 eV; one from form B to form B, in which 3 atoms move together, by 1.86, 0.81 and 0.81 Å, at 0.46 eV. Those with no finished band include one from form B to form B, in which 3 atoms move, by 2.77, 1.33 and 0.81 Å, whose roughly relaxed middle lies at 0.71 eV.", "Joining hops into one network in all three directions takes 0.60 eV, by a calculation that rests partly on structures which only the potential relaxed.", "In the supercell the potential has 0.51 eV for the saddle that limits its own easiest path, and on the same structures, with no atom moved, a second potential, MACE-MPA-0, has 0.52 eV.", "The remaining notes are on the crystal's structure and ground state.", "The Mn ions lie on a symmetry axis and, by a rough count from the net moment, may have their d level partly filled. Uniform strains that split it led to no clearly lower state, but no run started from a Jahn–Teller distortion that alternates from ion to ion. So r²SCAN could have missed a gap that needs such a distortion, or an order of the orbitals or charges."]}, "run_times": {"this_property": ["The learned potential PET-OMat, relaxations and nudged elastic bands for an interstitial's hops, then single points of the smaller cell in MACE-MPA-0 (81 atoms, at least 19 paths, minima and saddles relaxed again with 321 atoms): 35 min on 16 vCPUs (AMD EPYC).", "The learned potential PET-OMat, finite-difference Hessian to precondition DFT's steps, 3 runs (81 atoms): 63 to 65 s each on 4 vCPUs (AMD EPYC), summing to 3.2 min.", "r²SCAN single point, 10 runs (81 atoms, 50 k-points, spin-polarised): 3.2 to 12 min each on 16 vCPUs, summing to 56 min.", "Together these used 24 vCPU-hours."]}}